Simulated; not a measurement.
{"formula": "CoPd2Ag", "space_group": "R-3m", "property": "orbital make-up of the electronic states", "method": {"name": "r²SCAN, with Löwdin's projections of the states", "program": "our DFT code", "known_error": "In our tests on 61 crystals, our DFT code and VASP agreed within 0.05 eV on a centre and 1 point on a share nine times in ten, but another choice of orbitals often changes a share by 10 to 60% of itself, and typically moves a centre by 0.1 eV, or by 0.3 for an early metal's d and 0.7 for a metal's p."}, "notes": ["Our DFT code projects the states on free atoms' orbitals, made orthogonal by Löwdin's method, and our own script averages over energy, so counts and shares are approximate.", "A shell's centre is the mean energy of the middle 80% of its filled states, over all its element's atoms, and its marks are the means around their 10% and 90% points. Its count includes its share of the bonds, so a formally empty shell has one too.", "Energies are from the Fermi level, and states are counted down to −12 eV. A shell may have gaps between its marks, so its centre is a mean and needn't be a level. Weight in a distant band can pull a mark far out, and the centre too.", "Densities of states are of both spins, and are converged to about 5%, except beside narrow peaks and in dips. Those at the Fermi level are averaged over about 0.1 eV, so beside a steep edge they take in its tail.", "The rest of the states lies in shells that aren't named, such as most elements' outer s, or in no orbital, as between the atoms. Most metals' empty p shells aren't projected on, so their neighbours' counts and shares take in part of that weight.", "The remaining notes are on the crystal's structure and ground state.", "r²SCAN puts the magnetic metals Cr, Fe and Co too low in energy beside many of their compounds, so one that has been made can seem unstable, most of all where that element is among its competing phases.", "r²SCAN can give a metal moments that are too large, or that the real one lacks, and can choose the wrong order."], "values": {"filled_shells": {"Co 3d": {"electrons_per_atom": 7.6, "centre_eV": -2.86, "lower_mark_eV": -4.8, "upper_mark_eV": -0.6}, "Pd 4d": {"electrons_per_atom": 9.4, "centre_eV": -2.86, "lower_mark_eV": -5.0, "upper_mark_eV": -1.1}, "Ag 4d": {"electrons_per_atom": 9.9, "centre_eV": -4.76, "lower_mark_eV": -6.2, "upper_mark_eV": -2.8}}, "states_at_the_fermi_level_per_eV_per_atom": 0.79, "mean_states_per_eV_per_atom_in_ranges_from_the_fermi_level": {"−1.5 to 0 eV": 0.99, "−0.3 to 0 eV": 0.82, "0 to 0.3 eV": 0.81, "0 to 1.5 eV": 0.63}, "shares_at_the_fermi_level_percent": {"Co 3d": 45, "Pd 4d": 37, "Ag 4d": 1, "the rest": 16}, "states_at_the_fermi_level_per_eV_per_atom_of_its_element": {"Co 3d": 1.43, "Pd 4d": 0.58, "Ag 4d": 0.041}}, "structure": {"cell": {"a": 2.756, "c": 26.736}, "sites": [["Co", "3a", 0, 0, 0], ["Pd", "6c", 0, 0, 0.2562], ["Ag", "3b", 0, 0, 0.5]], "relaxed_in": "r²SCAN", "starting_structure": "a calculated one from the Alexandria database"}, "ground_state": {"method": "r²SCAN", "program": "our DFT code", "energy_above_hull_meV_per_atom": 78, "magnetic_order": "ferromagnetic"}, "notes_on_the_results": {"notes": ["Within 1.5 eV of the Fermi level the density of states, per eV and atom and averaged over about 0.1 eV, is highest (1.86) at the lower end of that range. Within 1.5 eV of the Fermi level it is lowest (0.30) at the upper end of that range."]}, "run_times": {"this_property": ["Our DFT code, r²SCAN single point with density of states (4 atoms, 15×15×15 k-mesh, 27×27×27 k-mesh for the density of states, spin-polarised): 5.0 min on 16 vCPUs (Intel Xeon)."]}}